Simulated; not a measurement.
{"formula": "TiNiGa", "space_group": "P-62m", "property": "phonon spectrum", "method": {"name": "harmonic phonons by finite displacements in r²SCAN", "program": "Our DFT code for the forces and phonopy 4.13 for the interpolation, with our own scripts for the force constants and sums", "known_error": "In our tests of r²SCAN, 11 of 136 crystals with a measured structure had an imaginary mode, and in 7 crystals whose lowest mode was at 20i to 73i cm⁻¹, VASP's lay within 9 cm⁻¹ of it."}, "notes": ["The force constants are from frozen waves at 6 distinct wavevectors, on a superlattice that is at least 12 Å across.", "The electrons are smeared by 0.15 eV, which weakens any anomaly that comes from the Fermi surface.", "The zone's boundary is listed only where a wave doubles the cell.", "The k-points can move a metal's low modes far: in our tests a denser mesh raised one by half in one metal, and made a large imaginary one real in another.", "The spectrum is that of this magnetic state, and weak moments that the real metal lacks could hide an instability.", "The dispersion's lines are in the reciprocal axes of the conventional cell, and run from Γ up to the wave that doubles the primitive cell. A point with * is interpolated, which is least sure for the lowest branches, and can make a real mode imaginary.", "A negative frequency is an imaginary one."], "caution": "Some of these results are doubtful; see the notes after them.", "structure": {"cell": {"a": 6.818, "c": 3.04}, "sites": [["Ti", "3f", 0.3897, 0, 0], ["Ni", "1a", 0, 0, 0], ["Ni", "2d", "1/3", "2/3", 0.5], ["Ga", "3g", 0.7242, 0, 0.5]], "relaxed_in": "r²SCAN", "starting_structure": "a measured one from the Crystallography Open Database"}, "values": {"has_imaginary_modes": true, "most_imaginary_frequency_cm-1": -44, "most_imaginary_at": "A", "highest_frequency_cm-1": 310, "optical_frequencies_at_gamma_cm-1": [116, 116, 137, 150, 150, 151, 160, 160, 193, 193, 194, 194, 208, 208, 214, 219, 219, 240, 253, 253, 267, 267, 274, 276], "frequencies_at_zone_boundary_cm-1": {"A": [-44, 63, 96, 109, 109, 144, 144, 179, 179, 188, 189, 195, 195, 209, 209, 210, 210, 215, 230, 230, 233, 261, 274, 274, 278, 278, 310], "L": [-33, 43, 51, 113, 121, 132, 148, 155, 159, 183, 188, 190, 201, 207, 208, 219, 219, 228, 228, 231, 251, 254, 259, 272, 278, 292, 300], "M": [78, 88, 96, 107, 120, 132, 145, 153, 155, 163, 166, 175, 183, 191, 194, 205, 208, 212, 214, 221, 238, 242, 248, 254, 263, 278, 290]}, "dispersion_cm-1": {"(ζ, 0, 0)": {"ζ = 0": [0, 0, 0, 116, 116, 137, 150, 150, 151, 160, 160, 193, 193, 194, 194, 208, 208, 214, 219, 219, 240, 253, 253, 267, 267, 274, 276], "ζ = 1/4*": [47, 54, 82, 107, 115, 137, 144, 147, 157, 161, 162, 186, 191, 194, 197, 199, 203, 215, 225, 226, 239, 242, 245, 264, 267, 274, 285], "ζ = 1/2": [78, 88, 96, 107, 120, 132, 145, 153, 155, 163, 166, 175, 183, 191, 194, 205, 208, 212, 214, 221, 238, 242, 248, 254, 263, 278, 290]}, "(ζ, ζ, 0)": {"ζ = 0": [0, 0, 0, 116, 116, 137, 150, 150, 151, 160, 160, 193, 193, 194, 194, 208, 208, 214, 219, 219, 240, 253, 253, 267, 267, 274, 276], "ζ = 1/3*": [92, 92, 106, 112, 118, 118, 144, 153, 153, 162, 162, 183, 186, 186, 199, 209, 209, 213, 213, 213, 238, 243, 243, 255, 258, 286, 286], "ζ = 1/2": [78, 88, 96, 107, 120, 132, 145, 153, 155, 163, 166, 175, 183, 191, 194, 205, 208, 212, 214, 221, 238, 242, 248, 254, 263, 278, 290]}, "(0, 0, ζ)": {"ζ = 0": [0, 0, 0, 116, 116, 137, 150, 150, 151, 160, 160, 193, 193, 194, 194, 208, 208, 214, 219, 219, 240, 253, 253, 267, 267, 274, 276], "ζ = 1/4": [67, 92, 99, 99, 113, 127, 127, 143, 143, 161, 162, 176, 176, 202, 202, 213, 214, 214, 241, 242, 242, 251, 259, 259, 270, 270, 288], "ζ = 1/2": [-44, 63, 96, 109, 109, 144, 144, 179, 179, 188, 189, 195, 195, 209, 209, 210, 210, 215, 230, 230, 233, 261, 274, 274, 278, 278, 310]}}, "density_of_states": {"bin_width_cm-1": 20, "percent_of_modes": [0, 1, 3, 3, 3, 6, 9, 8, 7, 11, 14, 10, 10, 10, 4, 0], "percent_imaginary": 0.9}, "mean_frequency_cm-1": null, "zero_point_energy_meV_per_atom": null, "vibrational_entropy_J_per_K_mol_atoms": null, "isochoric_heat_capacity_J_per_K_mol_atoms": null}, "ground_state": {"method": "r²SCAN", "program": "our DFT code", "energy_above_hull_meV_per_atom": 0, "magnetic_order": "ferromagnetic", "kind_of_order_is_decided_in_this_method": false}, "notes_on_the_results": {"notes": ["The imaginary modes weren't calculated again with more k-points, although too few can make one where the bands are steep.", "There are imaginary modes at 2 of the 6 wavevectors that were calculated. The lowest calculated mode is 44i cm⁻¹ at A. It has 87% of its kinetic energy on Ni and 13% on Ti, and moves the atoms mostly along c. Ni moves furthest. So in r²SCAN the crystal would distort at 0 K, but that functional can invent such a mode in a magnetic metal. In our test it gave a stable ferromagnet (hcp Co) a mode of about 250i cm⁻¹ in two codes, where PBEsol has a real one at 266 cm⁻¹.", "The sums over the modes don't count as values, since they need every mode to be real. With every imaginary mode, which is 0.9% of all, taken as a real one of the same size, the sums over the zone give a mean frequency of 187 cm⁻¹, a zero-point energy of 34.8 meV per atom, and at 298 K an entropy of 30.7 and a heat capacity of 23.2 J/(K·mol of atoms).", "The forces are those of its calculated ferromagnetic order at 0 K.", "The remaining notes are on the crystal's structure and ground state.", "Learned potentials relaxed some other structures of this formula and put them higher, and DFT didn't calculate them, so one may still be lower.", "The magnetic order is undecided, since the lowest states are too close to rank with confidence. DFT often gives a metal weak moments that the real one lacks, so this one's may not be real."]}, "run_times": {"this_property": ["Our DFT code, r²SCAN single point (9 atoms, 768 k-points, spin-polarised): 59 s on 4 vCPUs (AMD EPYC).", "Our DFT code, r²SCAN single point, 39 runs (spin-polarised): from 54 s (9 atoms, 768 k-points) to 13 min (36 atoms, 192 k-points) on 16 vCPUs, summing to 2.9 h.", "phonopy, phonon spectrum and thermal properties from given force constants (9 atoms): 2 s on 4 vCPUs (Intel Xeon).", "phonopy, phonon density of states from given force constants (9 atoms): 2 s on 4 vCPUs (Intel Xeon).", "phonopy, phonon dispersion from given force constants (9 atoms): 2 s on 4 vCPUs (AMD EPYC).", "Together these used 47 vCPU-hours."]}}